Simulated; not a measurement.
{"step": "CH2CH* → CH2C* + H*", "face": "Pt(111)", "about": "Part of a network of reactions for the thermal atomic layer deposition of Pt on itself. The slab was cut from the crystal at rev-vdW-DF2's lattice (a = 3.954 Å), and is 6.8 Å thick, with its lowest 50% of atoms held. In rev-vdW-DF2's tests of this slab with Cl, CO and an adatom, a finer k-mesh than the energies' moved an energy of adsorption by up to 0.02 eV (1.5%), a wider cell (where the site was the same) by 0.03 eV (1.7%), and more held layers by 0.04 eV (2.7%), where the percentages are of those energies' mean size.", "method": "Plane-wave PAW DFT in our DFT code. rev-vdW-DF2 made the structures and vibrations, from starts that learned potentials proposed, and r²SCAN+rVV10, optB88-vdW and RPBE are single points on those structures. optB88-vdW is close kin to rev-vdW-DF2, so their agreement shows little, and RPBE has no dispersion, so it binds large fragments too weakly. A star marks what is adsorbed. Each fragment is alone in its cell on a clean face, where a film that grows is crowded and rough. Energies are electronic, with no zero-point energy unless they say so. The slab is Pt76, with its lowest 38 atoms held, in a cell of 1.29 nm² by 22.5 Å, with a dipole correction. Its k-mesh is 2×2 shifted for structures and 3×3 shifted for energies, which are extrapolated from a Gaussian smearing of 0.2 eV. Each energy had a search for lower electronic states. rev-vdW-DF2's also tested for a magnet, and the other methods have spin only where it found one. Wavenumbers are with the slab held still, so by the reduced mass the stretch of a bond to one of its atoms is too low, by up to about half where that atom is much the lighter. Reactants and products are each at their lowest found, and apart, from runs that aren't among those timed here. Atoms count as bonded within 1.22 times the sum of their covalent radii plus 0.1 Å, and hollows of different stacking aren't told apart.", "search": "The learned potential PET-MAD began 18 scans and 40 guesses with the bonds half made, and refined the lowest, which it also tried at 24 other places. Another learned potential climbed from 32 copies of the lowest tops. DFT tried 2 of the lowest paths, and a lower one may exist. Moves between sites and conformers are taken to be faster than the step. One calculator jumped between all these structures, which is the likely cause of any warning on its trajectory's energy.", "known_errors": ["Against 15 barriers of small molecules on Ru, Rh, Ir and NiAl, derived from measurements (three are those of functionals that match molecular beams, one of them RPBE), the mean absolute error was 0.41 eV (46% of the mean size) in rev-vdW-DF2, 0.50 (55%) in r²SCAN+rVV10, 0.35 (39%) in optB88-vdW and 0.16 (18%) in RPBE. On average rev-vdW-DF2 put the 7 from the gas 0.56 eV (77%) too low, the 5 splittings on the surface 0.29 eV (31%) too low and the 3 recombinations 0.28 eV (22%) too high. In rev-vdW-DF2, 29 differences between them of over 0.2 eV (0.87 on average) were 58% off, and 86% had the right sign. So rev-vdW-DF2 missed our pass mark (0.2 eV and 25%, with differences under 50% off and 85% right in sign). RPBE met it. Trends between faces are barely tested. No measured case had a halogen, a precursor or a large ligand, or was on Mo or a silicide.", "A random 162 steps were searched again on PET-MAD alone, about three times as hard and from another seed. In rev-vdW-DF2 its top was over 0.1 eV lower (about 14% of a typical barrier) in 24, and that much higher in 11. Only 10 of the lower ones were converged saddles that lead to the products, and those were at most 0.5 eV lower.", "As a test of the program alone, VASP made r²SCAN+rVV10 single points on the same structures for 1099 steps of smaller fragments without spin. Its barriers differed from our DFT code's by a mean 0.004 eV (0.6% of their mean size), and by at most 0.03."], "outcome": "The top is a saddle that was converged on DFT's forces, with a negative curvature along its mode. DFT relaxations from its two sides gave the structures before and after it. Those could stop at 0.05 eV/Å, so either may be a shelf and no true minimum.", "top_above_the_reactants_eV": {"rev-vdW-DF2": 0.48, "r²SCAN+rVV10": 0.36, "optB88-vdW": 0.6, "RPBE": 0.59, "range": "0.24 eV, 47% of their mean size (0.24 eV without RPBE)"}, "reaction_energy_eV": {"rev-vdW-DF2": -0.24, "r²SCAN+rVV10": -0.42, "optB88-vdW": -0.13, "RPBE": -0.14, "range": "0.29 eV, 125% of their mean size (0.29 eV without RPBE)", "signs": "agree"}, "rates": {"about": "By transition-state theory, at kT/h over the highest in free energy of the top and the two sides, with no tunnelling, diffusion or count of equivalent paths. Where two fragments meet, a constant is per site, and is to be multiplied by both coverages. The adsorbate's atoms vibrate harmonically on a rigid slab, with imaginary modes and those under 50 cm⁻¹ raised to that, which understates the entropy of what is loosely bound.", "°C": [200, 300, 400], "forward": {"rev-vdW-DF2_zero_point_change_to_the_top_eV": -0.11, "rev-vdW-DF2_prefactor_over_the_top_at_300_°C_per_s": "9.8e+12", "log10_rate_constant_per_s": {"rev-vdW-DF2": [9.0, 9.7, 10.3], "r²SCAN+rVV10": [10.3, 10.8, 11.2], "optB88-vdW": [7.8, 8.7, 9.4], "RPBE": [7.9, 8.8, 9.5], "range": [2.5, 2.1, 1.8], "range_without_RPBE": [2.5, 2.1, 1.8]}}, "backward": {"rev-vdW-DF2_zero_point_change_to_the_top_eV": 0.02, "rev-vdW-DF2_prefactor_over_the_top_at_300_°C_per_s": "7.7e+12", "log10_rate_constant_per_s": {"rev-vdW-DF2": [4.9, 6.4, 7.3], "r²SCAN+rVV10": [4.4, 5.9, 6.9], "optB88-vdW": [4.9, 6.3, 7.3], "RPBE": [4.9, 6.3, 7.3], "range": [0.5, 0.5, 0.4], "range_without_RPBE": [0.5, 0.5, 0.4]}}}, "in_rev-vdW-DF2": {"apart": {"CH2CH*": "C to 2 Pt; C to 1 Pt", "CH2C*": "C to 3 Pt; C to 1 Pt", "H*": "H to 3 Pt"}, "along_the_path": {"before": {"eV_against_the_top_on_the_structures_mesh": -0.48, "parting_C1–H2_Å": 1.1, "bonded": "C to 2 Pt; C to 1 Pt"}, "top": {"eV_against_the_top_on_the_structures_mesh": 0.0, "parting_C1–H2_Å": 1.41, "bonded": "C to 3 Pt; H to 1 Pt; C to 1 Pt"}, "after": {"eV_against_the_top_on_the_structures_mesh": -0.52, "parting_C1–H2_Å": 2.48, "bonded": "C to 3 Pt; H to 1 Pt; C to 1 Pt"}}, "at_the_top": {"bonds_to_the_slab_Å": {"C1–Pt(s)": [1.98, 2.1, 2.16], "H2–Pt(s)": [1.67], "C3–Pt(s)": [2.16]}, "own_bonds_Å": {"C1–C3": 1.43, "C3–H4": 1.09, "C3–H5": 1.09}, "bader_charge_e": -0.07, "bader_charges_e": {"C1": -0.25, "H2": 0.07, "C3": -0.04, "H4": 0.08, "H5": 0.07}, "work_function_eV": {"clean": 5.95, "with_it": 5.47}, "d_band_centre_of_the_bonded_atoms_when_clean_eV": -2.18, "largest_move_of_a_slab_atom_Å": 0.2, "wavenumbers_cm-1": "564i 219 290 401 480 508 650 729 935 994 1209 1411 1852 3012 3100", "structure_Å": "C1 0.00 0.00 1.23; H2 -0.40 -1.26 1.69; C3 -0.60 0.93 2.12; H4 0.01 1.72 2.56; H5 -1.47 0.62 2.72; Pt(s) -0.76 -1.61 0.10; Pt(s) -1.14 1.44 0.09; Pt(s) 1.62 0.18 0.10"}}, "run_times": ["a search for a fragment's poses with the learned potential PET-MAD (81 atoms): 205 s on 16 vCPUs (Intel Xeon).", "a search for a step's saddles with the learned potential PET-MAD (81 atoms): 903 s on 16 vCPUs (Intel Xeon).", "rev-vdW-DF2 search for a saddle and its ends in our DFT code, with the learned potential PET-MAD choosing the steps (81 atoms): 1,115 s on 16 vCPUs (AMD EPYC).", "rev-vdW-DF2 relaxation of a slab in our DFT code (76 atoms): 85 s on 16 vCPUs (Intel Xeon).", "rev-vdW-DF2 single point on a slab in our DFT code, with a search for lower electronic states, 3 runs (76 to 81 atoms): 46 to 607 s each on 16 vCPUs (AMD EPYC, Intel Xeon).", "r²SCAN+rVV10 single point on a slab in our DFT code, with a search for lower electronic states, 2 runs (76 to 81 atoms): 208 to 305 s each on 16 vCPUs (AMD EPYC).", "optB88-vdW single point on a slab in our DFT code, with a search for lower electronic states, 2 runs (76 to 81 atoms): 50 to 71 s each on 16 vCPUs (AMD EPYC).", "RPBE single point on a slab in our DFT code, with a search for lower electronic states, 2 runs (76 to 81 atoms): 78 to 91 s each on 16 vCPUs (AMD EPYC).", "searches for saddles and their ends with a learned potential, and not DFT (81 atoms): 16 s on one shared H100.", "rev-vdW-DF2 force constants of an adsorbate by finite differences in our DFT code (81 atoms): 3,081 s on 16 vCPUs (Intel Xeon)."]}